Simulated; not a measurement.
{"formula": "RbMgH3", "space_group": "P6_3/mmc", "property": "relaxed structure and formation energy", "method": {"name": "r²SCAN", "program": "dft", "known_error": "On compounds other than oxides and halides in our tests, it missed measured formation enthalpies by 0.06 eV per atom and volumes by 1.6% on average. Its competing phases and elements may have used any of our builds. Put on one zero, their energies agreed within 0.13 meV per atom in nine of ten, but about one magnetic run in fifty ended in another state."}, "notes": ["A learned potential took the relaxation's first steps, and DFT finished it. No distortion of lower symmetry was looked for, except any that an order of spins or orbitals brings, so the crystal may be unstable against one.", "The hull is built from a list of measured and predicted phases of these elements, in the same method. Most of those were relaxed by a learned potential and then loosely by DFT, which in a few left the potential's cell as it was.", "The formation energy leaves out zero-point energy, which matters with so much hydrogen.", "A label such as Rb1 counts that element's sites, in the structure's order.", "The formation energy is relative to bcc Rb, hcp Mg and H₂ molecules.", "The gap in r²SCAN is typically 20 to 30% too narrow, by our tests."], "structure": {"cell": {"a": 5.885, "c": 14.271}, "sites": [["Rb", "2b", 0, 0, 0.25], ["Rb", "4f", "1/3", "2/3", 0.0956], ["Mg", "2a", 0, 0, 0], ["Mg", "4f", "1/3", "2/3", 0.654], ["H", "6h", 0.5239, 0.0478, 0.25], ["H", "12k", 0.166, 0.332, 0.5798]], "relaxed_in": "r²SCAN", "before_relaxation": {"source": "a calculated one from the Materials Project", "space_group": "P6_3/mmc", "cell": {"a": 5.887, "c": 14.284}, "sites": [["Rb", "2b", 0, 0, 0.25], ["Rb", "4f", "1/3", "2/3", 0.0955], ["Mg", "2a", 0, 0, 0], ["Mg", "4f", "1/3", "2/3", 0.6541], ["H", "6h", 0.5239, 0.0478, 0.25], ["H", "12k", 0.1661, 0.3322, 0.5798]]}}, "values": {"formation_energy_eV_per_atom": -0.337, "energy_above_hull_meV_per_atom": 0, "cohesive_energy_eV_per_atom": 2.23, "band_gap_eV": 3.26, "gap_is_direct": false, "least_direct_gap_eV": 3.57, "density_g_per_cm3": 2.63, "volume_Å3_per_atom": 14.27, "magnetic_order": "none", "dimensions_of_bonding": 3, "is_polar": false, "nearest_neighbours_Å": {"Mg–H": 2.0, "Rb–H": 2.94}, "neighbours": {"Rb1": "12 H (6 at 2.95 and 6 at 2.96 Å) [RbH₁₂ anticuboctahedron]", "Rb2": "12 H (3 at 2.94, 6 at 2.95 and 3 at 3.03 Å) [RbH₁₂ cuboctahedron]", "Mg1": "6 H at 2.04 Å [MgH₆ octahedron]", "Mg2": "6 H (3 at 2.00 and 3 at 2.01 Å) [MgH₆ octahedron, angles 78 to 95°]", "H1": "2 Mg at 2.00 Å (87° apart) and 4 Rb (2 at 2.94 and 2 at 2.95 Å)", "H2": "2 Mg at 2.01 and 2.04 Å (178° apart) and 4 Rb (2 at 2.95, 1 at 2.96 and 1 at 3.03 Å)"}, "shortest_distances_of_other_pairs_Å": {"Mg–Mg": 2.74, "Rb–Mg": 3.5}, "lowest_mixture_of_other_formulas": [{"formula": "Rb4Mg3H10", "space_group": "Cmce", "share_of_atoms": 0.85, "formation_energy_eV_per_atom": -0.334, "structure_is_from": "the Materials Project"}, {"formula": "MgH2", "space_group": "P4_2/mnm", "share_of_atoms": 0.15, "formation_energy_eV_per_atom": -0.265, "structure_is_from": "the Materials Project"}], "energy_above_that_mixture_meV_per_atom": -13}, "notes_on_the_results": {"notes": ["Through its 6 H, Mg1 shares corners with 6 Mg (Mg–H–Mg 178°). Through its 6 H, Mg2 shares a face with 1 Mg, and corners with 3 Mg (Mg–H–Mg 178°). That count leaves out Rb.", "Another structure of this formula, one built by analogy with a form of CsMgH₃, in space group R-3m, lies 6 meV per atom above the crystal.", "The relaxed crystal is itself among the listed phases, one from the Materials Project, and the Materials Project or the COD lists a sample in its space group.", "No moments survive from a start with parallel spins.", "The band gap is indirect, from M to Γ. The least direct gap lies at Γ."]}, "run_times": {"relaxation_and_ground_state": ["r²SCAN single point (30 atoms, 32 k-points, spin-polarised): 14 s on 4 vCPUs (AMD EPYC).", "r²SCAN single point (30 atoms, 147 k-points): 4 s on 16 vCPUs (AMD EPYC).", "r²SCAN relaxation (30 atoms, 32 k-points, 5 steps): 7 s on 16 vCPUs (AMD EPYC).", "r²SCAN single point with band energies, 2 runs (30 atoms, 32 k-points): 6 s (bands at 41 k-points) and 6 s (bands at 18 k-points) on 16 vCPUs (AMD EPYC).", "Together these used 7.1 vCPU-minutes."]}}